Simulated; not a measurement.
{"formula": "HfZrPt4Al2", "space_group": "P-6m2", "property": "plasma frequency and Fermi velocity", "method": {"name": "r²SCAN", "program": "The DFT code and BoltzTraP2 26.3.1", "known_error": "In our tests on 28 metals, its plasma frequencies missed the measured ones by 13% in the median and were mostly too high, most of all in the magnets Fe and FeSn, at 1.7 and 2.6 times the measured."}, "notes": ["BoltzTraP2 interpolated the bands from 150 irreducible k-points. The sums over the Fermi surface are at 300 K, without spin–orbit coupling. The plasma frequency is Drude's, unscreened. All electrons are taken to have one mean free path λ, which isn't calculated. Correlations that make electrons heavier are left out."], "values": {"plasma_frequency_eV": 4.18, "rms_fermi_velocity_1e5_m_per_s": 4.73, "resistivity_times_mean_free_path_1e-16_ohm_m2": 15.2, "lowest_plasma_frequency_eV": 2.86, "highest_plasma_frequency_eV": 4.71, "resistivity_times_mean_free_path_along_best_axis_1e-16_ohm_m2": 12.4, "resistivity_times_mean_free_path_along_worst_axis_1e-16_ohm_m2": 28.1}, "structure": {"cell": {"a": 4.264, "c": 8.659}, "sites": [["Hf", "1a", 0, 0, 0], ["Zr", "1d", "1/3", "2/3", 0.5], ["Pt", "2g", 0, 0, 0.3361], ["Pt", "2h", "1/3", "2/3", 0.1616], ["Al", "2i", "2/3", "1/3", 0.2494]], "relaxed_in": "r²SCAN", "starting_structure": "a calculated one from the Open Quantum Materials Database"}, "ground_state": {"method": "r²SCAN", "program": "dft", "energy_above_hull_meV_per_atom": 0, "magnetic_order": "none"}, "notes_on_the_results": {"notes": ["The plasma frequency is 4.71 eV in the ab plane and 2.86 along c, with a root mean square of 4.18. On their own k-mesh, these sums have 0.51 states per eV and atom at the Fermi level.", "The resistivity times λ is 12.4 × 10⁻¹⁶ Ω m² in the ab plane and 28.1 along c, with a harmonic mean of 15.2."]}, "run_times": {"this_property": ["r²SCAN single point with band energies, 2 runs (8 atoms, 405 k-points): 20 s (bands at 64 k-points) and 24 s (bands at 150 k-points) on 4 vCPUs (AMD EPYC).", "r²SCAN single point with band energies (8 atoms, 405 k-points, bands at 320 k-points): 23 s on 16 vCPUs (AMD EPYC).", "BoltzTraP2, band interpolation and Boltzmann transport, 2 runs (8 atoms, 4 bands): 6 s (64 irreducible k-points) and 7 s (150 irreducible k-points) on 4 vCPUs (Intel Xeon).", "Together these used 9.9 vCPU-minutes."]}}